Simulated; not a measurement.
{"formula": "MnMoO4", "space_group": "C2/m", "property": "Bader charges", "method": {"name": "r²SCAN+U (U = 1.7 eV on Mn and 2.7 eV on Mo), with Bader's analysis of the density", "program": "our DFT code", "known_error": "In our tests on over 100 crystals, our DFT code's and VASP's mean charges of an element differed by 0.01 e in the median, and by about 0.3 e at most, in perchlorates, where our DFT code's match a calculation with all the electrons."}, "notes": ["Sites are numbered by element in the order of the structure's list, and are given only where an element's atoms differ by 0.05 e or more.", "A Bader charge is not an oxidation state: in a salt it's usually smaller, and in an alloy it also counts how the atoms share the space.", "Our own script averages the atoms' charges, and gives any maximum of the density on a bond between two like atoms of a non-metal or metalloid to those atoms.", "The remaining notes are on the crystal's structure and ground state.", "A real form can lie above another if it is made at high pressure or temperature. DFT can also misrank two forms, as r²SCAN puts rutile above anatase, and hcp Co above bcc.", "In our tests on oxides of divalent Mn or Ni, the gap in r²SCAN with a U was mostly too narrow, by up to 1.8 eV.", "r²SCAN+U can choose the wrong magnetic order, or give one to a crystal that really has none."], "values": {"mean_charges_e": {"Mn": 1.63, "Mo": 2.77, "O": -1.1}, "charges_of_unlike_sites_e": {"O1": -1.23, "O2": -1.09, "O3": -1.16, "O4": -1.04, "O5": -1.04}, "mean_basin_volumes_Å3": {"Mn": 10.0, "Mo": 11.0, "O": 16.2}}, "structure": {"cell": {"a": 10.531, "b": 9.528, "c": 7.174, "beta": 106.48}, "sites": [["Mn", "4g", 0, 0.1835, 0], ["Mn", "4i", 0.2058, 0, 0.3628], ["Mo", "4h", 0, 0.2501, 0.5], ["Mo", "4i", 0.2696, 0, 0.9057], ["O", "4i", 0.1424, 0, 0.0367], ["O", "4i", 0.1995, 0, 0.652], ["O", "8j", 0.0419, 0.1531, 0.3094], ["O", "8j", 0.1361, 0.348, 0.03], ["O", "8j", 0.1378, 0.3539, 0.6073]], "relaxed_in": "r²SCAN+U (U = 1.7 eV on Mn and 2.7 eV on Mo)", "starting_structure": "a measured one from the Crystallography Open Database"}, "ground_state": {"method": "r²SCAN+U", "program": "our DFT code", "energy_above_hull_meV_per_atom": 17, "magnetic_order": "antiferromagnetic"}, "notes_on_the_results": {"notes": ["The remaining notes are on the crystal's structure and ground state.", "The crystal lies 17 meV per atom above another structure of this formula, one from the Materials Project in space group P2/c."]}, "run_times": {"this_property": ["Our DFT code, r²SCAN+U single point with Bader charges (48 atoms, 72 k-points, spin-polarised): 49 s on 16 vCPUs (AMD EPYC)."]}}